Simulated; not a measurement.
{"formula": "SrCa", "space_group": "Pmma", "property": "plasma frequency and Fermi velocity", "method": {"name": "r²SCAN", "program": "The DFT code and BoltzTraP2 26.3.1", "known_error": "In our tests on 28 metals, its plasma frequencies missed the measured ones by 13% in the median and were mostly too high, most of all in the magnets Fe and FeSn, at 1.7 and 2.6 times the measured."}, "notes": ["BoltzTraP2 interpolated the bands from 3310 irreducible k-points. The sums over the Fermi surface are at 300 K, without spin–orbit coupling. The plasma frequency is Drude's, unscreened. All electrons are taken to have one mean free path λ, which isn't calculated. Correlations that make electrons heavier are left out.", "These are the figures of the magnetic order that is given, and can change much with that order."], "caution": "The crystal's structure or ground state is in some doubt; see the notes after the results.", "structure": {"cell": {"a": 6.711, "b": 4.132, "c": 7.144}, "sites": [["Sr", "2e", 0.25, 0, 0.1717], ["Ca", "2f", 0.25, 0.5, 0.6633]], "relaxed_in": "r²SCAN", "starting_structure": "a calculated one from the Alexandria database"}, "values": {"plasma_frequency_eV": 1.37, "rms_fermi_velocity_1e5_m_per_s": 2.89, "resistivity_times_mean_free_path_1e-16_ohm_m2": 86.8, "lowest_plasma_frequency_eV": 1.18, "highest_plasma_frequency_eV": 1.64, "resistivity_times_mean_free_path_along_best_axis_1e-16_ohm_m2": 62.0, "resistivity_times_mean_free_path_along_worst_axis_1e-16_ohm_m2": 110}, "ground_state": {"method": "r²SCAN", "program": "dft", "energy_above_hull_meV_per_atom": 0, "magnetic_order": "ferrimagnetic", "kind_of_order_is_decided_in_this_method": false}, "notes_on_the_results": {"notes": ["The plasma frequency is 1.64 eV along a, 1.25 along c and 1.18 along b, with a root mean square of 1.37.", "The resistivity times λ is 62.0 × 10⁻¹⁶ Ω m² along a, 108 along c and 110 along b, with a harmonic mean of 86.8.", "The mean plasma frequency is 1.31 eV for the spin of the positive moments and 0.41 eV for the spin of the negative moments, which add in squares. In these sums the two spins have 0.28 and 0.14 states per eV and atom, with root-mean-square velocities of 3.38 and 1.50 × 10⁵ m/s. With one relaxation time, the current's spin polarisation is 82%, in favour of the spin of the positive moments.", "The remaining notes are on the crystal's structure and ground state.", "The magnetic order is undecided, since a rougher run with opposed spins, which are slight within the atomic spheres, ended near or below parallel spins and wasn't followed up. DFT often gives a metal weak moments that the real one lacks, so this one's may not be real."]}, "run_times": {"this_property": ["r²SCAN single point with band energies, 10 runs (4 atoms, 1,078 k-points, spin-polarised): from 27 s to 69 s (both of those: bands at 1,655 k-points) on 16 vCPUs, summing to 7.2 min.", "BoltzTraP2, band interpolation and Boltzmann transport, 4 runs (4 atoms, 10 bands): from 3 s (189 irreducible k-points) to 9 s (1,211 irreducible k-points) on 4 vCPUs (AMD EPYC), summing to 21 s.", "BoltzTraP2, band interpolation and Boltzmann transport (4 atoms, 10 bands, 3,310 irreducible k-points): 41 s on 32 vCPUs (Intel Xeon).", "Together these used 2.3 vCPU-hours."]}}